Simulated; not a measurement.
{"formula": "Sr3RhIn3Sn2", "space_group": "P-62m", "property": "Mössbauer parameters", "of": {"nucleus": "119Sn"}, "method": {"name": "r²SCAN", "program": "dft", "known_error": "In our tests its isomer shifts missed 27 measured ones by 0.12 mm/s on average, and its splittings were typically a quarter off, and too large for tin(II)."}, "notes": ["The parameters are for atoms at rest. Velocities are for the γ ray of 23.87 keV. The splitting has the sign of eQVzz, for the excited level's tabulated quadrupole moment Q of −132 mb (Stone, IAEA, INDC(NDS)-0833, 2021).", "The isomer shift is against CaSnO₃ or SnO₂, from the density at the nucleus by a straight line that is fitted to the measured shifts of 27 sites. How well it ranks similar crystals hasn't been tested.", "Spin–orbit coupling is left out, which can move the gradients at and beside In and Sn. In our tests it moved some heavy elements' by next to nothing, and Bi's in Bi₂Se₃ by over half."], "values": {"sites": {"Sn": {"isomer_shift_mm_per_s": 2.07, "quadrupole_splitting_mm_per_s": 2.2, "Vzz_1e21_V_per_m2": -26.6, "asymmetry": 0, "Vzz_axis": "along c"}}}, "structure": {"cell": {"a": 7.746, "c": 4.785}, "sites": [["Sr", "3f", 0.4001, 0, 0], ["Rh", "1a", 0, 0, 0], ["In", "3g", 0.7733, 0, 0.5], ["Sn", "2d", "1/3", "2/3", 0.5]], "relaxed_in": "r²SCAN", "starting_structure": "a calculated one from the Alexandria database"}, "ground_state": {"method": "r²SCAN", "program": "dft", "energy_above_hull_meV_per_atom": 69, "magnetic_order": "none"}, "notes_on_the_results": {"notes": ["By Löwdin's projections, Sn's valence shell holds 1.29 s and 2.93 p electrons, of which the p orbital along the axis of Vzz holds 1.21 electrons, and the two across it 0.86 each on average. These counts move charge from anions to cations, so they compare only between sites with like neighbours, and to about 0.03 electron. In our tests such counts followed large changes of a gradient, but not always those of about 10%. In a few test crystals an s electron was worth about +3.6 mm/s of shift, and a p electron −0.4."]}, "run_times": {"this_property": ["r²SCAN single point with electric field gradients (9 atoms, 2,057 k-points): 23 s on 16 vCPUs (AMD EPYC).", "r²SCAN single point with electric field gradients (9 atoms, 1,053 k-points): 47 s on 4 vCPUs (AMD EPYC).", "r²SCAN single point (9 atoms, 539 k-points): 43 s on 4 vCPUs (AMD EPYC).", "Together these used 12 vCPU-minutes."]}}